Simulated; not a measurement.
{"formula": "BaAg2P2", "space_group": "I4/mmm", "property": "orbital make-up of the electronic states", "method": {"name": "r²SCAN, with Löwdin's projections of the states", "program": "our DFT code", "known_error": "In our tests on 61 crystals, our DFT code and VASP agreed within 0.05 eV on a centre and 1 point on a share nine times in ten, but another choice of orbitals often changes a share by 10 to 60% of itself, and typically moves a centre by 0.1 eV, or by 0.3 for an early metal's d and 0.7 for a metal's p."}, "notes": ["Our DFT code projects the states on free atoms' orbitals, made orthogonal by Löwdin's method, and our own script averages over energy, so counts and shares are approximate.", "A shell's centre is the mean energy of the middle 80% of its filled states, over all its element's atoms, and its marks are the means around their 10% and 90% points. Its count includes its share of the bonds, so a formally empty shell has one too.", "Energies are from the Fermi level, and states are counted down to −12 eV, or −17 for Ba 5p and P 3p. A shell may have gaps between its marks, so its centre is a mean and needn't be a level. Weight in a distant band can pull a mark far out, and the centre too.", "Densities of states are of both spins, and are converged to about 5%, except beside narrow peaks and in dips. Those at the Fermi level are averaged over about 0.1 eV, so beside a steep edge they take in its tail.", "The rest of the states lies in shells that aren't named, such as most elements' outer s, or in no orbital, as between the atoms. Most metals' empty p shells aren't projected on, so their neighbours' counts and shares take in part of that weight.", "The empty d shell of Ba is projected on for the shares, and not for the counts.", "The d shell of Ba is wide enough to take in part of the neighbours' states, so its weight at the Fermi level can be too high.", "These states are calculated without spin–orbit coupling, which would split Ba 5p."], "structure": {"cell": {"a": 4.529, "c": 10.424}, "sites": [["Ba", "2a", 0, 0, 0], ["Ag", "4d", 0, 0.5, 0.25], ["P", "4e", 0, 0, 0.39]], "relaxed_in": "r²SCAN", "starting_structure": "a calculated one from the Open Quantum Materials Database"}, "values": {"filled_shells": {"Ba 5p": {"electrons_per_atom": 6.0, "centre_eV": -14.14, "lower_mark_eV": -14.6, "upper_mark_eV": -12.8}, "Ag 4d": {"electrons_per_atom": 9.8, "centre_eV": -5.46, "lower_mark_eV": -6.3, "upper_mark_eV": -4.0}, "P 3p": {"electrons_per_atom": 4.2, "centre_eV": -3.89, "lower_mark_eV": -7.4, "upper_mark_eV": -1.3}}, "states_at_the_fermi_level_per_eV_per_atom": 0.14, "mean_states_per_eV_per_atom_in_ranges_from_the_fermi_level": {"−1.5 to 0 eV": 0.2, "−0.3 to 0 eV": 0.11, "0 to 0.3 eV": 0.35, "0 to 1.5 eV": 0.32}, "shares_at_the_fermi_level_percent": {"Ba 5d": 38, "P 3p": 35, "Ag 4d": 8, "the rest": 19}, "states_at_the_fermi_level_per_eV_per_atom_of_its_element": {"Ba 5d": 0.27, "Ag 4d": 0.029, "P 3p": 0.12}}, "ground_state": {"method": "r²SCAN", "program": "our DFT code", "energy_above_hull_meV_per_atom": 66, "magnetic_order": "none"}, "notes_on_the_results": {"notes": ["Within 1.5 eV of the Fermi level the density of states, per eV and atom and averaged over about 0.1 eV, is highest (0.52) at +0.30 eV. It stays above half of that from +0.12 to +1.08 eV. Within 1.5 eV of the Fermi level it is lowest (0.11) at −0.25 eV."]}, "run_times": {"this_property": ["Our DFT code, r²SCAN single point with density of states, 2 runs (5 atoms, 9×9×9 k-mesh, 16×16×16 k-mesh for the density of states): 44 to 46 s each on 4 vCPUs (Intel Xeon).", "Of these, the runs added for the analysis of the shells (methods run: r²SCAN) used 3.1 vCPU-minutes.", "Of these, the runs added for the analysis of the Fermi level (methods run: r²SCAN) used 2.9 vCPU-minutes.", "A calculation may also rest on runs that weren't added for it."]}}